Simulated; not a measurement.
{"formula": "C34H32CoN6O6", "space_group": "P-1", "property": "relaxed structure and formation energy", "method": {"name": "r²SCAN+rVV10", "program": "dft", "known_error": "On molecular and organic crystals with hydrogen in our tests, none with a Hubbard U, it put 14 formation energies 0.1 eV per atom below their measured enthalpies, and made volumes 5% too small, on average. Its competing phases and elements may have used any of our builds. Put on one zero, their energies agreed within 0.13 meV per atom in nine of ten, but about one magnetic run in fifty ended in another state."}, "notes": ["The hull is built from a list of measured and predicted phases of these elements, in the same method. Most of those were relaxed by a learned potential and then loosely by DFT, which in a few left the potential's cell as it was.", "In our tests the cohesive energies of 22 transition metals missed by 0.4 eV per atom on average, and a compound carries its elements' errors in proportion.", "The formation energy leaves out zero-point energy, which matters with so much hydrogen.", "An organic compound can lie far above the hull and still keep, since its bonds change only over high barriers.", "The groups are judged by their atoms' distances, and leave out bonds to metals.", "A label such as N1 counts that element's sites, in the structure's order.", "The formation energy is relative to N₂ molecules, H₂ molecules, ferromagnetic fcc Co (lower in r²SCAN+rVV10 than its usual form), graphite and O₂ molecules.", "Our list of phases has no other structure of this formula, so none was compared.", "Without a U, the gap in r²SCAN+rVV10 of a compound with moments on an open d shell can be several times too narrow.", "r²SCAN+rVV10 can choose the wrong magnetic order, or give one to a crystal that really has none."], "caution": "Some of these results are doubtful; see the notes after them.", "structure": {"cell": {"a": 5.93, "b": 9.436, "c": 13.469, "alpha": 91.15, "beta": 92.69, "gamma": 103.67}, "sites": [["N", "2i", 0.0199, 0.2158, 0.9553], ["N", "2i", 0.0934, 0.5236, 0.4788], ["N", "2i", 0.3294, 0.1371, 0.7475], ["H", "2i", 0.0528, 0.5921, 0.8403], ["H", "2i", 0.0256, 0.2065, 0.7462], ["H", "2i", 0.004, 0.2364, 0.5628], ["H", "2i", 0.0818, 0.87, 0.7456], ["H", "2i", 0.1963, 0.7215, 0.61], ["H", "2i", 0.3285, 0.5955, 0.1573], ["H", "2i", 0.3324, 0.8331, 0.0793], ["H", "2i", 0.3032, 0.0608, 0.8648], ["H", "2i", 0.373, 0.2826, 0.985], ["H", "2i", 0.3595, 0.9053, 0.4481], ["H", "2i", 0.3684, 0.9261, 0.9157], ["H", "2i", 0.3147, 0.1751, 0.4622], ["H", "2i", 0.3665, 0.9299, 0.2642], ["H", "2i", 0.4059, 0.53, 0.913], ["H", "2i", 0.484, 0.5636, 0.4008], ["H", "2i", 0.4004, 0.589, 0.7328], ["Co", "1a", 0, 0, 0], ["C", "2i", 0.022, 0.6943, 0.6364], ["C", "2i", 0.0421, 0.223, 0.2889], ["C", "2i", 0.0416, 0.486, 0.8718], ["C", "2i", 0.1392, 0.4295, 0.404], ["C", "2i", 0.1685, 0.6169, 0.1261], ["C", "2i", 0.1723, 0.7497, 0.0831], ["C", "2i", 0.1578, 0.1824, 0.7], ["C", "2i", 0.1451, 0.1973, 0.5977], ["C", "2i", 0.2225, 0.3155, 0.9532], ["C", "2i", 0.2402, 0.4513, 0.9127], ["C", "2i", 0.2666, 0.2603, 0.2536], ["C", "2i", 0.3326, 0.1719, 0.1699], ["C", "2i", 0.3629, 0.4676, 0.3686], ["C", "2i", 0.3191, 0.1644, 0.5423], ["C", "2i", 0.4265, 0.3828, 0.2947], ["C", "2i", 0.5, 0.8802, 0.4082], ["C", "2i", 0.5025, 0.8932, 0.3058], ["O", "2i", 0.1765, 0.063, 0.1365], ["O", "2i", 0.3055, 0.0126, 0.9295], ["O", "2i", 0.4652, 0.789, 0.8595]], "relaxed_in": "r²SCAN+rVV10", "before_relaxation": {"source": "a measured one from the Crystallography Open Database", "space_group": "P-1", "cell": {"a": 6.088, "b": 9.586, "c": 13.926, "alpha": 92.25, "beta": 90.18, "gamma": 102.49}, "sites": [["N", "2i", 0.0202, 0.212, 0.9506], ["N", "2i", 0.0934, 0.5198, 0.4852], ["N", "2i", 0.3476, 0.119, 0.7421], ["H", "2i", 0.0536, 0.5657, 0.8458], ["H", "2i", 0.0632, 0.1813, 0.7366], ["H", "2i", 0.0672, 0.2287, 0.5768], ["H", "2i", 0.0775, 0.845, 0.7432], ["H", "2i", 0.1722, 0.7135, 0.613], ["H", "2i", 0.2823, 0.6029, 0.1583], ["H", "2i", 0.2991, 0.8177, 0.0898], ["H", "2i", 0.311, 0.037, 0.8744], ["H", "2i", 0.3388, 0.2904, 0.9794], ["H", "2i", 0.3454, 0.8868, 0.4439], ["H", "2i", 0.354, 0.927, 0.921], ["H", "2i", 0.3636, 0.1914, 0.4846], ["H", "2i", 0.3675, 0.933, 0.2845], ["H", "2i", 0.3702, 0.5096, 0.9145], ["H", "2i", 0.4492, 0.5294, 0.3972], ["H", "2i", 0.4526, 0.6027, 0.7311], ["Co", "1a", 0, 0, 0], ["C", "2i", 0.0277, 0.6905, 0.6377], ["C", "2i", 0.0298, 0.2295, 0.285], ["C", "2i", 0.0453, 0.4769, 0.8719], ["C", "2i", 0.1277, 0.4226, 0.4026], ["C", "2i", 0.1544, 0.6227, 0.13], ["C", "2i", 0.1623, 0.7517, 0.0897], ["C", "2i", 0.1838, 0.1667, 0.6997], ["C", "2i", 0.1847, 0.1953, 0.6041], ["C", "2i", 0.212, 0.3119, 0.9512], ["C", "2i", 0.2329, 0.4441, 0.9128], ["C", "2i", 0.2477, 0.2603, 0.2495], ["C", "2i", 0.3131, 0.1783, 0.1641], ["C", "2i", 0.3431, 0.4544, 0.3688], ["C", "2i", 0.3603, 0.174, 0.5498], ["C", "2i", 0.4017, 0.3743, 0.2923], ["C", "2i", 0.4687, 0.8731, 0.4084], ["C", "2i", 0.4837, 0.8996, 0.3128], ["O", "2i", 0.1634, 0.075, 0.1294], ["O", "2i", 0.3044, 0.0023, 0.9297], ["O", "2i", 0.4899, 0.7845, 0.8653]]}}, "values": {"formation_energy_eV_per_atom": -0.163, "energy_above_hull_meV_per_atom": 203, "cohesive_energy_eV_per_atom": 5.07, "band_gap_eV": 0.55, "gap_is_direct": false, "least_direct_gap_eV": 0.56, "density_g_per_cm3": 1.54, "volume_Å3_per_atom": 9.25, "magnetic_order": "ferromagnetic", "kind_of_order_is_decided_in_this_method": false, "net_moment_μB_per_formula_unit": 3.0, "covalent_groups_of_non_metals_per_formula_unit": {"C5H5N": 4, "C14H8N2O4": 1, "H2O": 2}, "dimensions_of_bonding": 1, "is_polar": false, "nearest_neighbours_Å": {"H–O": 0.99, "H–C": 1.08, "C–O": 1.25, "N–N": 1.26, "N–C": 1.34, "C–C": 1.38, "Co–O": 2.06}, "neighbours": {"N1": "2 C at 1.34 Å (118° apart) and 1 Co at 2.11 Å", "N2": "1 N at 1.26 Å and 1 C at 1.41 Å (N–N–C 115°)", "N3": "2 C at 1.34 Å (118° apart)", "H1, H2, H3, H4, H5, H6, H7, H9, H10, H12, H13, H14, H15 and H16": "1 C at 1.08 to 1.09 Å", "H8": "1 O at 0.99 Å, facing 1 N at 1.75 Å (O–H···N 173°)", "H11": "1 O at 0.99 Å, facing 1 O at 1.71 Å (O–H···O 165°)", "Co": "4 O (2 at 2.06 and 2 at 2.08 Å) and 2 N at 2.11 Å [CoO₄N₂ octahedron, angles 86 to 94°]", "C1, C2, C3, C5, C8, C10, C13, C14, C15 and C16": "1 H at 1.08 to 1.09 Å and 2 C at 1.38 to 1.40 Å (C–C–C 118 to 121°)", "C4": "2 C at 1.40 Å and 1 N at 1.41 Å", "C6, C7, C9 and C17": "1 H at 1.08 to 1.09 Å, 1 N at 1.34 Å and 1 C at 1.39 Å (N–C–C 123°)", "C11": "3 C (2 at 1.40 and 1 at 1.51 Å)", "C12": "2 O at 1.25 and 1.27 Å (126° apart) and 1 C at 1.51 Å", "O1": "1 C at 1.27 Å and 1 Co at 2.08 Å (C–O–Co 135°)", "O2": "2 H at 0.99 Å (105° apart) and 1 Co at 2.06 Å", "O3": "1 C at 1.25 Å"}, "lowest_mixture_of_other_formulas": [{"formula": "NH3·H2O", "space_group": "Pbca", "share_of_atoms": 0.532, "formation_energy_eV_per_atom": -0.675}, {"formula": "C", "share_of_atoms": 0.424}, {"formula": "CH4", "space_group": "I-43m", "share_of_atoms": 0.032, "formation_energy_eV_per_atom": -0.258, "structure_is_from": "the Materials Project"}, {"formula": "Co", "share_of_atoms": 0.013}], "energy_above_that_mixture_meV_per_atom": 203}, "measured": ["Measured at an unlisted temperature: a = 6.088 Å, b = 9.586 Å, c = 13.926 Å, α = 92.25°, β = 90.18° and γ = 102.49° (Chen et al., CrystEngComm, 2008; COD 7201540). The relaxed volume is 7.8% smaller. In the measured cell, the relaxed fractional coordinates put every atom but H within 0.27 Å of its measured place, and every H within 0.46 Å. A measured place of H is often rough, above all where it was found with X-rays, which hardly see H and put it too near the atom that it is bonded to. One C atom's nearest N in the measured crystal lies at 1.50 Å, and in the relaxed one those two lie 1.41 Å apart. One N atom's nearest N in the measured crystal lies at 1.20 Å, and in the relaxed one those two lie 1.26 Å apart. Either the calculation or the measurement may be at fault, since published coordinates are often much less sure than the cell."], "notes_on_the_results": {"notes": ["DFT reaches this structure both by itself and after a learned potential has taken the relaxation's first steps. No distortion of lower symmetry was looked for, except any that an order of spins or orbitals brings, so the crystal may be unstable against one.", "Another state ties with parallel spins, which are shown by convention.", "The lowest orders that were compared lie within 1 meV per magnetic atom of each other, so in this method the crystal would order only below about 10 K, if at all, unless other pairs of spins couple more strongly.", "Its volume ends 8% smaller than in the measured structure from which it began. The calculation leaves out thermal and zero-point expansion.", "The strongest bonds, judged by their lengths, form chains and separate C₅H₅N groups, and the shortest contact between those is H–O at 1.71 Å. That joins two of one kind of part, and not parts of different kinds. Between atoms other than H it is O–O at 2.68 Å.", "The magnetic order is undecided, since the lowest states are too close to rank with confidence.", "The band gap is indirect, from the zone-boundary point k = (0, 0, 0.5) to the zone-boundary point k = (0.5, 0, −0.5). Both edges of the gap belong to the minority spin. The least direct gap within one spin lies at the zone-boundary point k = (0.5, 0, −0.5). Here k is in the reciprocal axes of the conventional cell."]}, "run_times": {"relaxation_and_ground_state": ["The learned potential PET-OMat, first guess at the structure, which DFT may not use (79 atoms): 56 s on 4 vCPUs (AMD EPYC).", "r²SCAN+rVV10 single point, 20 runs: from 13 s (79 atoms, 24 k-points, light settings) to 82 s (79 atoms, 64 k-points, spin-polarised) on 16 vCPUs (AMD EPYC), summing to 12 min.", "r²SCAN+rVV10 relaxation, 11 runs: from 24 s (79 atoms, 16 k-points, spin-polarised, 2 steps) to 3.0 min (79 atoms, 30 k-points, spin-polarised, 14 steps) on 16 vCPUs (AMD EPYC), summing to 16 min.", "r²SCAN+rVV10 single point with band energies, 2 runs (79 atoms, 64 k-points, spin-polarised): 90 s (bands at 46 k-points) and 2.0 min (bands at 106 k-points) on 16 vCPUs (AMD EPYC).", "Together these used 8.3 vCPU-hours."]}}